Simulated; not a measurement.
{"formula": "Sr3Cu2Cd2P4", "space_group": "P-3m1", "property": "effective masses", "method": {"name": "r²SCAN without spin–orbit coupling or phonons, as the bare bands' conductivity masses, averaged over each edge's carriers at 300 K", "program": "The DFT code and BoltzTraP2 26.3.1"}, "notes": ["A carrier's mass is the harmonic mean over directions.", "The distance to the next band is the least at one k-point, among the states within 0.1 eV of the edge.", "Spin–orbit coupling splits a degenerate valence top, and can make the holes' density-of-states mass lighter."], "caution": "Some of these results are doubtful; see the notes after them.", "values": {"electron_mass_mₑ": 0.62, "electron_masses_by_direction_mₑ": {"in the ab plane": 0.63, "along c": 0.59}, "electron_density_of_states_mass_mₑ": 1.3, "effective_density_of_conduction_states_at_300_K_per_cm3": 3.5e+19, "conduction_bottom_at": "L", "distance_to_the_next_conduction_band_eV": 0.2, "hole_mass_mₑ": 0.32, "hole_masses_by_direction_mₑ": {"in the ab plane": 0.22, "along c": 7.3}, "hole_density_of_states_mass_mₑ": 0.78, "effective_density_of_valence_states_at_300_K_per_cm3": 1.7e+19, "valence_top_at": "Γ", "distance_to_the_next_valence_band_eV": 0.0}, "structure": {"cell": {"a": 4.218, "c": 15.802}, "sites": [["Sr", "1a", 0, 0, 0], ["Sr", "2c", 0, 0, 0.2643], ["Cu", "2d", "1/3", "2/3", 0.1329], ["Cd", "2d", "1/3", "2/3", 0.5621], ["P", "2d", "1/3", "2/3", 0.3838], ["P", "2d", "1/3", "2/3", 0.8678]], "relaxed_in": "r²SCAN", "starting_structure": "a calculated one, made by putting other elements into a structure from the Materials Project or the Crystallography Open Database and relaxing it with the learned potential PET-OMat"}, "ground_state": {"method": "r²SCAN", "program": "dft", "energy_above_hull_meV_per_atom": 17, "magnetic_order": "none"}, "notes_on_the_results": {"notes": ["Two bands meet at the valence top, to within 5 meV.", "The gap of these bands, 0.51 eV, is well under HSE06's with spin–orbit coupling, 0.94, so a light band's mass is probably too light.", "The remaining notes are on the crystal's structure and ground state.", "At its size, the gap in r²SCAN is typically 20 to 40% too narrow, by our tests, and can be under half the real one."], "on_the_method": {"known_error": "These bands' gap is far from HSE06's, which our tests don't cover, and a light band's mass can then be off by a factor of two or more."}}, "run_times": {"this_property": ["r²SCAN single point with band energies (11 atoms, 144 k-points, bands at 36 k-points): 32 s on 4 vCPUs (Intel Xeon).", "r²SCAN single point with band energies, 5 runs (11 atoms, 144 k-points): from 10 s (bands at 147 k-points) to 25 s (bands at 320 k-points) on 16 vCPUs, summing to 82 s.", "BoltzTraP2, band interpolation and Boltzmann transport (11 atoms, 7 bands, 432 irreducible k-points): 27 s on 4 vCPUs (AMD EPYC).", "Together these used 26 vCPU-minutes."]}}